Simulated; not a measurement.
{"formula": "Na4HgP2", "space_group": "R-3m", "property": "orbital make-up of the electronic states", "method": {"name": "r²SCAN+rVV10, with Löwdin's projections of the states", "program": "our DFT code", "known_error": "In our tests on 61 crystals, our DFT code and VASP agreed within 0.05 eV on a centre and 1 point on a share nine times in ten, but another choice of orbitals often changes a share by 10 to 60% of itself, and typically moves a centre by 0.1 eV, or by 0.3 for an early metal's d and 0.7 for a metal's p."}, "notes": ["Our DFT code projects the states on free atoms' orbitals, made orthogonal by Löwdin's method, and our own script averages over energy, so counts and shares are approximate.", "A shell's centre is the mean energy of the middle 80% of its filled states, over all its element's atoms, and its marks are the means around their 10% and 90% points. Its count includes its share of the bonds, so a formally empty shell has one too.", "Energies are from the valence-band top, and states are counted down to −17 eV. A shell may have gaps between its marks, so its centre is a mean and needn't be a level. Weight in a distant band can pull a mark far out, and the centre too.", "The shares of the highest filled and the lowest empty state are means over any states that are degenerate with them. Those within 0.3 eV can differ, since a flatter band nearby can outweigh that state.", "These states are calculated without spin–orbit coupling, which would split Hg 5d.", "The remaining notes are on the crystal's structure and ground state.", "Without spin–orbit coupling, a narrow gap in r²SCAN+rVV10 of a compound of Sb, Te, Hg or Tl can be too wide as well as too narrow."], "caution": "Some of these results are doubtful; see the notes after them.", "structure": {"cell": {"a": 4.949, "c": 25.442}, "sites": [["Na", "6c", 0, 0, 0.2066], ["Na", "6c", 0, 0, 0.4019], ["Hg", "3a", 0, 0, 0], ["P", "6c", 0, 0, 0.0937]], "relaxed_in": "r²SCAN+rVV10", "starting_structure": "a measured one from the Crystallography Open Database"}, "values": {"filled_shells": {"Hg 5d": {"electrons_per_atom": 9.9, "centre_eV": -7.3, "lower_mark_eV": -8.1, "upper_mark_eV": -7.0}, "P 3p": {"electrons_per_atom": 4.6, "centre_eV": -1.33, "lower_mark_eV": -3.4, "upper_mark_eV": -0.3}}, "shares_within_0.3_eV_of_the_valence_band_top_percent": {"P 3p": 94, "Hg 5d": 3, "the rest": 3}, "shares_within_0.3_eV_of_the_conduction_band_bottom_percent": {"P 3p": 15, "the rest": 85}, "shares_of_the_highest_filled_state_percent": {"P 3p": 95, "Hg 5d": 3, "the rest": 2}, "shares_of_the_lowest_empty_state_percent": {"P 3p": 13, "the rest": 87}}, "ground_state": {"method": "r²SCAN+rVV10", "program": "our DFT code", "energy_above_hull_meV_per_atom": 0, "magnetic_order": "none"}, "notes_on_the_results": {"notes": ["The rest of the states lies in shells that aren't named, such as most elements' outer s, or in no orbital, as between the atoms. At the conduction-band bottom it is so large that the named shells are a poor description. Most metals' empty p shells aren't projected on, so their neighbours' counts and shares take in part of that weight."]}, "run_times": {"this_property": ["Our DFT code, r²SCAN+rVV10 single point with density of states (7 atoms, 6×6×6 k-mesh, 13×13×13 k-mesh for the density of states): 10 s on 16 vCPUs (AMD EPYC)."]}}